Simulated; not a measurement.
{"formula": "Ba2Nb2O7", "space_group": "C2/m", "property": "effective masses", "method": {"name": "r²SCAN without spin–orbit coupling or phonons, as the bare bands' conductivity masses, averaged over each edge's carriers at 300 K", "program": "The DFT code and BoltzTraP2 26.3.1", "known_error": "We have no test on bands as narrow as its holes', whose masses depend strongly on the functional, and whose real carriers often hop as small polarons, while in our tests the electrons' masses of 12 semiconductors were 8% off HSE06's."}, "notes": ["A carrier's mass is the harmonic mean over directions.", "The distance to the next band is the least at one k-point, among the states within 0.1 eV of the edge.", "Coordinates of k are in the reciprocal axes of the conventional cell.", "The remaining notes are on the crystal's structure and ground state.", "In a wide-gap oxide of Ti, V, Nb, Ta, Mo or W, the gap in r²SCAN is typically 0 to 15% below the measured edge of absorption, by our tests."], "caution": "The crystal's structure or ground state is in some doubt; see the notes after the results.", "structure": {"cell": {"a": 8, "b": 10.5, "c": 5.454, "beta": 101.44}, "sites": [["Ba", "4g", 0, 0.3024, 0], ["Nb", "4i", 0.2239, 0, 0.4161], ["O", "2c", 0, 0, 0.5], ["O", "4i", 0.3845, 0, 0.7057], ["O", "8j", 0.2411, 0.1432, 0.2315]], "relaxed_in": "r²SCAN", "starting_structure": "a calculated one from the Alexandria database"}, "values": {"electron_mass_mₑ": 0.82, "electron_masses_by_direction_mₑ": {"at 29° from the normal to the bc plane": 0.76, "at 29° from c": 0.79, "along b": 0.93}, "electron_density_of_states_mass_mₑ": 0.8, "effective_density_of_conduction_states_at_300_K_per_cm3": 1.8e+19, "conduction_bottom_at": "Γ", "distance_to_the_next_conduction_band_eV": 0.14, "hole_mass_mₑ": 3.7, "hole_masses_by_direction_mₑ": {"at 13° from a": 2.6, "at 13° from the normal to the ab plane": 3.1, "along b": 10}, "hole_density_of_states_mass_mₑ": 5.3, "effective_density_of_valence_states_at_300_K_per_cm3": 3.1e+20, "valence_top_at": "near k = (0, 0.39, 0)", "distance_to_the_next_valence_band_eV": 0.05}, "ground_state": {"method": "r²SCAN", "program": "dft", "energy_above_hull_meV_per_atom": 105, "magnetic_order": "none"}, "notes_on_the_results": {"notes": ["The remaining notes are on the crystal's structure and ground state.", "Another structure of this formula, one built by analogy with a form of Sr₂Nb₂O₇, in space group Cmc2_1, lies 95 meV per atom below the crystal."]}, "run_times": {"this_property": ["r²SCAN single point with band energies, 2 runs (11 atoms, 48 k-points): 8 s (bands at 1 k-point) and 12 s (bands at 78 k-points) on 4 vCPUs (AMD EPYC).", "r²SCAN single point with band energies, 4 runs (11 atoms, 48 k-points): from 6 s (bands at 180 k-points) to 9 s (bands at 320 k-points) on 16 vCPUs (AMD EPYC), summing to 32 s.", "BoltzTraP2, band interpolation and Boltzmann transport (11 atoms, 8 bands, 517 irreducible k-points): 10 s on 4 vCPUs (AMD EPYC).", "Together these used 11 vCPU-minutes."]}}